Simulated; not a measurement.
{"formula": "Mg3Ga2Sn2", "space_group": "C2/m", "property": "optical response and colour of a metal", "method": {"name": "r²SCAN", "program": "dft", "known_error": "In our tests on 21 metals, its reflectance near 633 nm missed the measured one by 4 percentage points in the median, but by 19 to 28 in copper, TiN and AuAl₂, and in an earlier test by 38 in VN."}, "notes": ["The spectrum is that of independent particles, without local fields or spin–orbit coupling. The free electrons' damping isn't calculated, but taken as 0.1 eV. The transitions between bands are smeared by 0.1 eV, and their lifetimes, which would smooth peaks and dips, are left out.", "A reflectance is a flat surface's at normal incidence, and the colour is that of its mirror reflection in daylight. They and ε are means over polarisations. The film is free-standing and has that mean ε, and the sunlight is AM1.5G. The sphere is far smaller than the wavelength, and a value for a range is a mean over photon energy.", "The lowest plasmon is taken as the first energy at which ε₁ rises through zero with an ε₂ under 2, or under 5 if that zero is sharp. The strongest peak of energy loss can lie far higher. Over 8 eV ε₁ often grazes zero, so the plasmon can be many eV wide, and another zero could have counted. Its energy hasn't been tested against measurement.", "The remaining notes are on the crystal's structure and ground state.", "r²SCAN puts grey tin, the reference for Sn, about 0.1 eV per atom too far below white tin, the metal (against the real difference in Mehl et al., arXiv:2010.07168). So a metal's formation energy can be about 0.1 eV too high for each Sn atom, as our fit to measured intermetallics also finds, with a wide scatter. That changes its energy above the hull only where elemental Sn is a competing phase."], "structure": {"cell": {"a": 14.397, "b": 4.293, "c": 5.261, "beta": 92.54}, "sites": [["Mg", "2a", 0, 0, 0], ["Mg", "4i", 0.2804, 0, 0.2686], ["Ga", "4i", 0.0911, 0, 0.5156], ["Sn", "4i", 0.3696, 0, 0.7922]], "relaxed_in": "r²SCAN", "starting_structure": "a calculated one from the Alexandria database"}, "values": {"unscreened_plasma_energy_of_free_electrons_eV": 4.76, "least_unscreened_plasma_energy_over_polarisations_eV": 3.83, "polarisation_of_plasmon_and_onset": "in the direction in which the crystal conducts best", "lowest_plasmon_eV": 13.07, "interband_onset_eV": null, "reflectance_percent": {"450 nm": 65, "550 nm": 60, "633 nm": 54, "650 nm": 53}, "permittivity_at_633_nm": {"ε1": 13, "ε2": 24}, "interband_ε2": {"0.5 eV": 34, "0.75 eV": 22, "1 eV": 21, "1.25 eV": 22, "1.5 eV": 21, "2 eV": 25, "3 eV": 26, "5 eV": 3.8}, "colour_CIELAB": {"L*": 81, "a*": -1, "b*": -5, "C*": 5}, "sunlight_absorbed_by_an_opaque_piece_percent": 41, "daylight_through_a_10_nm_film_percent": 13, "width_of_hyperbolic_range_eV": 0.0, "absorption_of_a_small_sphere_in_water_um2_per_um3": {"400 to 700 nm": 8.2, "700 to 1350 nm": 4.9}, "mean_interband_ε2_from_800_to_2500_nm": 23}, "ground_state": {"method": "r²SCAN", "program": "dft", "energy_above_hull_meV_per_atom": 90, "magnetic_order": "none"}, "notes_on_the_results": {"notes": ["The free electrons' plasma energy is 4.76 eV (5.3 along a, 5.1 along b and 3.8 perpendicular to the ab plane). The plasmon is given for light polarised in the direction in which the crystal conducts best. That polarisation's ε₁ first rises through zero at 1.96 eV, but with an ε₂ of 22 that is too damped to count as a plasmon. The lowest zero that is sharp, or has little loss, is the plasmon at 13.07 eV.", "Up to 8 eV, the mean ε₂ of the transitions between bands has a local peak of 33 at 2.4 eV. For light polarised in the direction in which the crystal conducts best, the ε₂ of the transitions between bands is already over 1 at 0.3 eV, the lowest energy that is looked at, so no onset is given. A clear window, in which it stays under 1 just above the plasmon, is looked for only where the plasmon lies under 5 eV.", "At 633 nm, depending on the polarisation, the reflectance runs from 52 to 56%, a contrast of 3 points by the unrounded values.", "The absorption of a small sphere of it in water has no strong, clear peak between 0.5 and 5 eV, but rises to 79 μm² per μm³ by 5 eV. The sphere's plasmon needs ε₁ near −3.5 and a small ε₂.", "From 0.91 eV to 1.95 eV, ε₁ is negative for one polarisation and positive for another, and that is the widest of several such stretches. But to count as hyperbolic it has to be larger in size than ε₂ in both, and no such range is 0.05 eV wide. Within that stretch it comes nearest at 1.03 eV, where ε is −10 + 30i at 14° from a and 5.6 + 17i at 11° from c."]}, "run_times": {"this_property": ["r²SCAN single point with independent-particle optics (7 atoms, 360 k-points, 180-point k-mesh for the optics, 89 bands, k·p interpolation between the k-points): 2.2 min on 4 vCPUs (Intel Xeon)."]}}